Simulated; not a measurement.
{"formula": "K5LiBr6", "space_group": "C2/m", "property": "band gap", "method": {"name": "HSE06, without phonons or spin–orbit coupling, but for the values that name the coupling", "program": "dft"}, "notes": ["The change that spin–orbit coupling makes to the gap is from HSE06 made self-consistent with it."], "structure": {"cell": {"a": 7.828, "b": 13.55, "c": 7.802, "beta": 109.62}, "sites": [["K", "2a", 0, 0, 0], ["K", "4g", 0, 0.3279, 0], ["K", "4h", 0, 0.1653, 0.5], ["Li", "2d", 0, 0.5, 0.5], ["Br", "4i", 0.2733, 0, 0.7342], ["Br", "8j", 0.2323, 0.3454, 0.7342]], "relaxed_in": "r²SCAN+rVV10", "starting_structure": "a calculated one from the Alexandria database"}, "values": {"band_gap_eV": 5.58, "gap_type": "direct", "valence_top_at": "Γ", "conduction_bottom_at": "Γ", "least_direct_gap_eV": 5.58, "band_gap_with_spin_orbit_eV": 5.42, "least_direct_gap_with_spin_orbit_eV": 5.42}, "ground_state": {"method": "r²SCAN+rVV10", "program": "dft", "energy_above_hull_meV_per_atom": 34, "band_gap_eV": 4.97, "magnetic_order": "none"}, "notes_on_the_results": {"on_the_method": {"known_error": "In our tests on ten ionic halides to which it gave 4 to 6 eV, HSE06 was 1.1 to 2.6 eV narrower than the measured band gap."}}, "run_times": {"this_property": ["HSE06 single point with band energies, 2 runs (12 atoms): 11 s (12 k-points, bands at 3 k-points) and 13 s (18 k-points, bands at 4 k-points) on 16 vCPUs (Intel Xeon).", "r²SCAN+SOC single point with band energies (12 atoms, 3×3×3 k-mesh, with a search for the band edges over many further k-points): 11 s on 16 vCPUs (Intel Xeon).", "HSE06+SOC single point (12 atoms, 12 k-points): 55 s on 16 vCPUs (Intel Xeon).", "r²SCAN single point (12 atoms, 3×3×3 k-mesh): 7 s on 4 vCPUs (Intel Xeon).", "r²SCAN single point (12 atoms, 5×5×5 k-mesh): 8 s on 16 vCPUs (Intel Xeon).", "r²SCAN single point with band energies (12 atoms, 3×3×3 k-mesh, bands at 80 k-points): 11 s on 16 vCPUs (Intel Xeon).", "r²SCAN single point with band energies (12 atoms, 3×3×3 k-mesh, bands at 5 k-points): 7 s on 4 vCPUs (Intel Xeon).", "Together these used 30 vCPU-minutes."]}}